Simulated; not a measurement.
{"formula": "MnRh", "space_group": "Pm-3m", "property": "relaxed structure and formation energy", "method": {"name": "r²SCAN", "program": "dft", "known_error": "On magnetic metals in our tests, it missed measured formation enthalpies by 0.08 eV per atom and volumes by 2% on average."}, "notes": ["A learned potential took the relaxation's first steps, and DFT finished it. No distortion of lower symmetry was looked for, except any that an order of spins or orbitals brings, so the crystal may be unstable against one.", "The hull is built from a list of measured and predicted phases of these elements, in the same method. Most of those were relaxed by a learned potential and then loosely by DFT, which in a few left the potential's cell as it was.", "In our tests the cohesive energies of 22 transition metals missed by 0.4 eV per atom on average, and a compound carries its elements' errors in proportion.", "The states at the Fermi level are averaged over about 0.1 eV.", "The formation energy is relative to antiferromagnetic δ-Mn (lower in r²SCAN than its usual form) and fcc Rh.", "Our list of phases has no other structure of this formula, so none was compared.", "r²SCAN can give a metal moments that are too large, or that the real one lacks, and can choose the wrong order.", "r²SCAN's large moments on Mn made several metals' volumes over 5% too large in our tests."], "caution": "Some of these results are doubtful; see the notes after them.", "values": {"formation_energy_eV_per_atom": -0.42, "energy_above_hull_meV_per_atom": 0, "cohesive_energy_eV_per_atom": 4.75, "band_gap_eV": 0.0, "states_at_fermi_level_per_eV_per_atom": 0.81, "unenhanced_sommerfeld_coefficient_mJ_per_K2_per_mol_of_atoms": 1.91, "density_g_per_cm3": 9.38, "volume_Å3_per_atom": 13.97, "magnetic_order": "antiferromagnetic", "kind_of_order_is_decided_in_this_method": false, "net_moment_μB_per_formula_unit": 0.0, "dimensions_of_bonding": 3, "is_polar": false, "nearest_neighbours_Å": {"Mn–Rh": 2.63}, "neighbours": {"Mn": "8 Rh at 2.63 Å and 6 Mn at 3.03 Å", "Rh": "8 Mn at 2.63 Å and 6 Rh at 3.03 Å"}, "lowest_mixture_of_other_formulas": [{"formula": "Mn3Rh5", "space_group": "Amm2", "share_of_atoms": 0.571, "formation_energy_eV_per_atom": -0.283, "structure_is_by_analogy": true}, {"formula": "Mn2Rh", "space_group": "Cmcm", "share_of_atoms": 0.429, "formation_energy_eV_per_atom": -0.39, "structure_is_from": "Alexandria"}], "energy_above_that_mixture_meV_per_atom": -91}, "measured": ["Measured at an unlisted temperature: a = 3.044 Å (Kouvel et al., Journal of Applied Physics 34, 1095, 1963; COD 1522186). The relaxed volume is 1.0% smaller.", "Measured: volume 14.20 Å³/atom (diffraction).", "Measured: volume 14.10 Å³/atom (diffraction)."], "structure": {"cell": {"a": 3.034}, "sites": [["Mn", "1a", 0, 0, 0], ["Rh", "1b", 0.5, 0.5, 0.5]], "relaxed_in": "r²SCAN", "before_relaxation": {"source": "a measured one from the Crystallography Open Database", "space_group": "Pm-3m", "cell": {"a": 3.044}, "sites": [["Mn", "1a", 0, 0, 0], ["Rh", "1b", 0.5, 0.5, 0.5]]}}, "notes_on_the_results": {"notes": ["The relaxed crystal is itself among the listed phases, one from the Materials Project, and the Materials Project or the COD lists a sample in its space group.", "The magnetic order is undecided, since the lowest states are too close to rank with confidence."]}, "run_times": {"relaxation_and_ground_state": ["r²SCAN single point, 9 runs (spin-polarised): from 2 s (2 atoms, 500 k-points) to 16 s (8 atoms, 864 k-points, light settings) on 4 vCPUs, summing to 68 s.", "r²SCAN single point, 2 runs (8 atoms, spin-polarised): 9 s (864 k-points, light settings) and 17 s (2,048 k-points) on 16 vCPUs (AMD EPYC).", "r²SCAN relaxation, 4 runs (spin-polarised): from 16 s (2 atoms, 3,456 k-points, 4 steps) to 33 s (2 atoms, 8,192 k-points, 4 steps) on 4 vCPUs, summing to 89 s.", "r²SCAN relaxation, 2 runs (spin-polarised): 13 s (8 atoms, 392 k-points, 4 steps) and 19 s (4 atoms, 3,630 k-points, 5 steps) on 16 vCPUs (AMD EPYC).", "r²SCAN single point with band energies (8 atoms, 2,048 k-points, bands at 213 k-points, spin-polarised): 76 s on 16 vCPUs (Intel Xeon).", "Together these used 46 vCPU-minutes."]}}